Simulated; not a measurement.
{"formula": "La3WO7", "space_group": "P2_1/m", "property": "phonon spectrum", "method": {"name": "harmonic phonons by finite displacements in r²SCAN+U", "program": "Our DFT code for the forces and phonopy 4.13 for the interpolation, with our own scripts for the force constants and sums", "known_error": "In our tests of r²SCAN, 11 of 136 crystals with a measured structure had an imaginary mode, and in 7 crystals whose lowest mode was at 20i to 73i cm⁻¹, VASP's lay within 9 cm⁻¹ of it."}, "notes": ["The force constants are from frozen waves at 8 distinct wavevectors, on a superlattice that is at least 13 Å across.", "The LO–TO splitting is from Born charges and ε∞ found by perturbation theory in our DFT code with PBEsol+U, on the crystal as relaxed in PBEsol+U, with a U of 6.2 eV on W, so the longitudinal modes and the highest frequency are less sure than the rest.", "The zone's boundary is listed only where a wave doubles the cell.", "The dispersion's lines are in the reciprocal axes of the conventional cell, and run from Γ up to the wave that doubles the primitive cell. A point with * is interpolated, which is least sure for the lowest branches, and can make a real mode imaginary. At ζ = 0 the longitudinal modes have their shift for that direction.", "A negative frequency is an imaginary one.", "Wavevectors q are in the reciprocal axes of the conventional cell.", "The values leave out spin–orbit coupling.", "The remaining notes are on the crystal's structure and ground state.", "The gap in r²SCAN+U may be too narrow, but a U on Mo or W can also open a gap in a crystal that is really a metal.", "The magnetic orders were compared without spin–orbit coupling, which is strong on W, and can change which is lowest.", "r²SCAN+U can choose the wrong magnetic order, or give one to a crystal that really has none.", "A U can give moments to a compound with one d electron that really has none, as it does the metal SrVO₃, and VO₂, whose ions really pair.", "With a U, an order of the d orbitals can distort a crystal far more than it really does."], "caution": "Some of these results are doubtful; see the notes after them.", "structure": {"cell": {"a": 6.674, "b": 7.773, "c": 6.779, "beta": 111.59}, "sites": [["La", "2a", 0, 0, 0], ["La", "2e", 0.0828, 0.25, 0.5278], ["La", "2e", 0.5269, 0.25, 0.0772], ["W", "2d", 0.5, 0, 0.5], ["O", "2e", 0.1501, 0.25, 0.8885], ["O", "2e", 0.4281, 0.25, 0.4345], ["O", "2e", 0.9023, 0.25, 0.1631], ["O", "4f", 0.2007, 0.538, 0.4503], ["O", "4f", 0.4269, 0.5329, 0.1839]], "relaxed_in": "r²SCAN+U (U = 3 eV on W)", "starting_structure": "a calculated one from the Alexandria database"}, "values": {"has_imaginary_modes": true, "most_imaginary_frequency_cm-1": -37, "most_imaginary_at": "q = (1/2, 0, 0)", "highest_frequency_cm-1": 806, "optical_frequencies_at_gamma_cm-1": [14, 36, 75, 78, 85, 100, 100, 104, 113, 115, 117, 124, 127, 134, 134, 147, 151, 159, 172, 184, 188, 203, 207, 207, 214, 238, 242, 245, 266, 267, 269, 274, 276, 293, 301, 303, 316, 323, 329, 332, 335, 343, 347, 354, 370, 393, 406, 415, 419, 430, 431, 436, 459, 493, 494, 501, 507, 550, 581, 590, 631, 730, 806], "frequencies_at_zone_boundary_cm-1": {"q = (1/2, 0, 0)": [-37, 52, 57, 60, 63, 66, 82, 95, 102, 105, 107, 108, 109, 109, 122, 133, 133, 134, 156, 156, 160, 170, 174, 197, 207, 211, 222, 223, 232, 233, 247, 253, 260, 270, 285, 290, 299, 312, 321, 322, 327, 328, 333, 347, 350, 353, 354, 364, 384, 413, 414, 428, 433, 442, 456, 475, 496, 503, 529, 547, 574, 585, 615, 685, 729, 805], "q = (1/2, 0, 1/2)": [2, 37, 66, 74, 78, 79, 82, 85, 86, 94, 101, 102, 106, 108, 121, 129, 138, 141, 146, 147, 159, 168, 174, 182, 212, 212, 225, 232, 238, 238, 243, 254, 261, 262, 269, 278, 304, 307, 308, 325, 329, 334, 335, 339, 347, 354, 367, 370, 388, 405, 409, 420, 426, 468, 475, 478, 490, 521, 526, 535, 585, 586, 614, 668, 729, 804], "q = (0, 0, 1/2)": [19, 24, 57, 62, 66, 68, 70, 93, 99, 102, 105, 106, 110, 122, 125, 131, 134, 141, 141, 154, 161, 163, 167, 195, 207, 209, 216, 230, 239, 247, 256, 266, 266, 270, 271, 289, 289, 295, 309, 320, 331, 334, 339, 340, 348, 348, 356, 367, 378, 401, 412, 428, 436, 465, 473, 481, 491, 510, 514, 553, 581, 597, 616, 625, 731, 805], "q = (0, 1/2, 1/2)": [24, 24, 72, 72, 80, 80, 92, 92, 93, 93, 97, 97, 120, 120, 136, 136, 138, 138, 157, 157, 166, 166, 179, 179, 195, 195, 229, 229, 239, 239, 265, 265, 266, 266, 282, 282, 303, 303, 318, 318, 327, 327, 339, 339, 352, 352, 354, 354, 389, 389, 414, 414, 452, 452, 479, 479, 499, 499, 556, 556, 570, 570, 634, 634, 772, 772], "q = (1/2, 1/2, 1/2)": [28, 28, 69, 69, 85, 85, 88, 88, 93, 93, 98, 98, 115, 115, 130, 130, 133, 133, 156, 156, 166, 166, 175, 175, 205, 205, 225, 225, 236, 236, 250, 250, 277, 277, 285, 285, 306, 306, 311, 311, 324, 324, 334, 334, 356, 356, 374, 374, 388, 388, 409, 409, 450, 450, 472, 472, 503, 503, 553, 553, 607, 607, 615, 615, 774, 774], "q = (0, 1/2, 0)": [30, 30, 58, 58, 70, 70, 92, 92, 99, 99, 107, 107, 113, 113, 130, 130, 145, 145, 154, 154, 159, 159, 174, 174, 195, 195, 223, 223, 236, 236, 273, 273, 279, 279, 291, 291, 292, 292, 319, 319, 327, 327, 332, 332, 353, 353, 365, 365, 408, 408, 420, 420, 443, 443, 459, 459, 483, 483, 529, 529, 566, 566, 650, 650, 777, 777], "q = (1/2, 1/2, 0)": [33, 33, 60, 60, 84, 84, 89, 89, 94, 94, 102, 102, 120, 120, 131, 131, 152, 152, 160, 160, 168, 168, 182, 182, 187, 187, 219, 219, 236, 236, 260, 260, 269, 269, 277, 277, 306, 306, 319, 319, 330, 330, 346, 346, 351, 351, 368, 368, 379, 379, 424, 424, 446, 446, 458, 458, 498, 498, 542, 542, 611, 611, 625, 625, 775, 775]}, "dispersion_cm-1": {"(ζ, 0, 0)": {"ζ = 0": [0, 0, 0, 14, 58, 75, 80, 85, 100, 100, 113, 115, 117, 118, 124, 127, 133, 134, 147, 159, 172, 183, 184, 188, 203, 207, 207, 217, 238, 242, 245, 266, 267, 270, 274, 291, 293, 301, 303, 322, 323, 332, 335, 343, 347, 351, 370, 393, 400, 415, 419, 430, 431, 435, 436, 487, 493, 494, 501, 512, 581, 590, 631, 669, 730, 806], "ζ = 1/4*": [25, 34, 41, 61, 64, 70, 76, 82, 96, 99, 106, 106, 112, 116, 123, 124, 130, 141, 148, 165, 167, 172, 177, 198, 202, 210, 218, 219, 233, 244, 245, 257, 267, 274, 279, 288, 296, 310, 310, 319, 321, 332, 334, 346, 347, 352, 364, 378, 391, 412, 417, 426, 432, 440, 447, 486, 490, 505, 520, 522, 582, 584, 625, 676, 730, 805], "ζ = 1/2": [-37, 52, 57, 60, 63, 66, 82, 95, 102, 105, 107, 108, 109, 109, 122, 133, 133, 134, 156, 156, 160, 170, 174, 197, 207, 211, 222, 223, 232, 233, 247, 253, 260, 270, 285, 290, 299, 312, 321, 322, 327, 328, 333, 347, 350, 353, 354, 364, 384, 413, 414, 428, 433, 442, 456, 475, 496, 503, 529, 547, 574, 585, 615, 685, 729, 805]}, "(0, ζ, 0)": {"ζ = 0": [0, 0, 0, 24, 36, 76, 78, 85, 100, 100, 104, 114, 115, 117, 124, 130, 133, 134, 147, 151, 159, 172, 184, 188, 203, 207, 210, 214, 242, 245, 266, 267, 269, 274, 276, 293, 294, 301, 307, 316, 323, 329, 332, 343, 347, 354, 370, 393, 406, 415, 419, 420, 431, 436, 452, 459, 494, 501, 507, 522, 550, 590, 631, 663, 730, 806], "ζ = 1/4*": [25, 26, 35, 40, 60, 78, 82, 85, 101, 101, 105, 105, 111, 122, 126, 129, 140, 145, 149, 150, 155, 160, 181, 188, 199, 204, 209, 220, 236, 256, 257, 270, 272, 279, 282, 292, 292, 308, 309, 314, 322, 331, 331, 338, 345, 359, 368, 377, 406, 412, 419, 421, 434, 448, 455, 457, 481, 495, 524, 524, 552, 583, 636, 661, 744, 800], "ζ = 1/2": [30, 30, 58, 58, 70, 70, 92, 92, 99, 99, 107, 107, 113, 113, 130, 130, 145, 145, 154, 154, 159, 159, 174, 174, 195, 195, 223, 223, 236, 236, 273, 273, 279, 279, 291, 291, 292, 292, 319, 319, 327, 327, 332, 332, 353, 353, 365, 365, 408, 408, 420, 420, 443, 443, 459, 459, 483, 483, 529, 529, 566, 566, 650, 650, 777, 777]}, "(0, 0, ζ)": {"ζ = 0": [0, 0, 0, 14, 57, 75, 78, 85, 100, 100, 113, 115, 117, 123, 127, 133, 134, 137, 147, 159, 167, 172, 184, 189, 203, 207, 207, 218, 238, 245, 257, 266, 267, 269, 274, 284, 293, 301, 303, 316, 323, 332, 335, 343, 347, 353, 370, 388, 396, 412, 415, 430, 431, 436, 459, 488, 493, 494, 501, 547, 581, 590, 608, 631, 730, 806], "ζ = 1/4*": [30, 34, 37, 52, 66, 72, 72, 78, 95, 99, 107, 107, 116, 124, 127, 128, 131, 144, 149, 159, 164, 167, 170, 199, 202, 208, 215, 221, 241, 244, 254, 262, 268, 272, 274, 289, 291, 298, 310, 317, 318, 336, 337, 341, 348, 352, 359, 378, 393, 404, 411, 428, 436, 455, 463, 486, 487, 505, 507, 550, 581, 594, 611, 628, 730, 806], "ζ = 1/2": [19, 24, 57, 62, 66, 68, 70, 93, 99, 102, 105, 106, 110, 122, 125, 131, 134, 141, 141, 154, 161, 163, 167, 195, 207, 209, 216, 230, 239, 247, 256, 266, 266, 270, 271, 289, 289, 295, 309, 320, 331, 334, 339, 340, 348, 348, 356, 367, 378, 401, 412, 428, 436, 465, 473, 481, 491, 510, 514, 553, 581, 597, 616, 625, 731, 805]}}, "density_of_states": {"bin_width_cm-1": 50, "percent_of_modes": [3, 11, 13, 9, 9, 10, 13, 7, 6, 6, 4, 4, 3, 1, 1, 1, 1], "percent_imaginary": 0.1}, "mean_frequency_cm-1": null, "zero_point_energy_meV_per_atom": null, "vibrational_entropy_J_per_K_mol_atoms": null, "isochoric_heat_capacity_J_per_K_mol_atoms": null}, "ground_state": {"method": "r²SCAN+U", "program": "our DFT code", "energy_above_hull_meV_per_atom": 10, "magnetic_order": "antiferromagnetic"}, "notes_on_the_results": {"notes": ["There are imaginary modes at 1 of the 8 wavevectors that were calculated. The lowest calculated mode is 37i cm⁻¹ at q = (1/2, 0, 0). It has 54% of its kinetic energy on O and 46% on La. O moves furthest. So the crystal would distort at 0 K, unless zero-point motion prevents it. Heat can make such a structure stable, which harmonic phonons can't show.", "The optical frequencies at Γ are without the shift of the longitudinal modes, which takes none above the highest.", "The sums over the modes don't count as values, since they need every mode to be real. With every imaginary mode, which is 0.1% of all, taken as a real one of the same size, the sums over the zone give a mean frequency of 290 cm⁻¹, a zero-point energy of 53.9 meV per atom, and at 298 K an entropy of 24.9 and a heat capacity of 20.6 J/(K·mol of atoms). The lowest gap in the spectrum runs from 685 to 729 cm⁻¹.", "The forces are those of its calculated antiferromagnetic order at 0 K.", "Its d or f orbitals are ordered, and how its modes split depends on which of their states the search found.", "The remaining notes are on the crystal's structure and ground state.", "The crystal's relaxation began in space group Cmcm with 22 atoms in the primitive cell, and didn't keep that symmetry.", "The lowest calculated mixture of competing phases rests on the fitted energy of W, with which that metal's compounds are usually off by 0.1 eV for each of its atoms, and seldom by over 0.3. Alloys and other metal-rich compounds of W are left out in r²SCAN+U, and one of them might lower the mixture."]}, "run_times": {"this_property": ["Our DFT code, r²SCAN+U single point, 176 runs (spin-polarised): from 25 s (22 atoms, 64 k-points) to 2.8 min (44 atoms, 32 k-points) on 16 vCPUs (AMD EPYC), summing to 5.2 h.", "Our DFT code, PBEsol+U single point, 2 runs (22 atoms, 36 k-points, spin-polarised): 12 to 16 s each on 16 vCPUs (AMD EPYC).", "Our DFT code, PBEsol+U single point, 2 runs (22 atoms, 16 k-points, spin-polarised, light settings): 14 to 15 s each on 4 vCPUs (AMD EPYC).", "Our DFT code, PBEsol+U search for the lowest filling of the orbitals, 2 runs (22 atoms, 8 k-points, spin-polarised, light settings): 21 s to 1.8 min each on 4 vCPUs (AMD EPYC).", "Our DFT code, PBEsol+U relaxation, 2 runs (22 atoms, spin-polarised): 40 s (120 k-points, 2 steps) and 46 s (36 k-points, 9 steps) on 16 vCPUs (AMD EPYC).", "Our DFT code, PBEsol+U single point with band energies, 2 runs (22 atoms, 120 k-points, spin-polarised): 34 s (bands at 29 k-points) and 61 s (bands at 140 k-points) on 16 vCPUs (AMD EPYC).", "Our DFT code, PBEsol+U DFPT permittivity and Born charges with their ground state (22 atoms, 48 k-points, 240-point k-mesh for the field's response in a reduced basis, spin-polarised): 5.6 min on 32 vCPUs (AMD EPYC).", "phonopy, phonon spectrum and thermal properties from given force constants (22 atoms): 15 s on 4 vCPUs (Intel Xeon).", "phonopy, phonon density of states from given force constants (22 atoms): 4 s on 4 vCPUs (Intel Xeon).", "phonopy, phonon dispersion from given force constants (22 atoms): 2 s on 4 vCPUs (Intel Xeon).", "Together these used 87 vCPU-hours."]}}